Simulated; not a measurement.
{"formula": "Y3Pd2Al9", "space_group": "Immm", "property": "plasma frequency and Fermi velocity", "method": {"name": "r²SCAN", "program": "The DFT code and BoltzTraP2 26.3.1", "known_error": "In our tests on 28 metals, its plasma frequencies missed the measured ones by 13% in the median and were mostly too high, most of all in the magnets Fe and FeSn, at 1.7 and 2.6 times the measured."}, "notes": ["BoltzTraP2 interpolated the bands from 1031 irreducible k-points. The sums over the Fermi surface are at 300 K, without spin–orbit coupling. The plasma frequency is Drude's, unscreened. All electrons are taken to have one mean free path λ, which isn't calculated. Correlations that make electrons heavier are left out."], "structure": {"cell": {"a": 4.292, "b": 9.796, "c": 12.402}, "sites": [["Y", "2a", 0, 0, 0], ["Y", "4i", 0, 0, 0.3028], ["Pd", "4h", 0, 0.1983, 0.5], ["Al", "2d", 0.5, 0, 0.5], ["Al", "8l", 0, 0.282, 0.1297], ["Al", "8l", 0, 0.3659, 0.3437]], "relaxed_in": "r²SCAN", "starting_structure": "a calculated one from the Alexandria database"}, "values": {"plasma_frequency_eV": 2.98, "rms_fermi_velocity_1e5_m_per_s": 4.61, "resistivity_times_mean_free_path_1e-16_ohm_m2": 28.4, "lowest_plasma_frequency_eV": 2.49, "highest_plasma_frequency_eV": 3.27, "resistivity_times_mean_free_path_along_best_axis_1e-16_ohm_m2": 20.9, "resistivity_times_mean_free_path_along_worst_axis_1e-16_ohm_m2": 43.6}, "ground_state": {"method": "r²SCAN", "program": "dft", "energy_above_hull_meV_per_atom": 26, "magnetic_order": "none"}, "notes_on_the_results": {"notes": ["The plasma frequency is 3.27 eV along b, 3.11 along a and 2.49 along c, with a root mean square of 2.98. On their own k-mesh, these sums have 0.30 states per eV and atom at the Fermi level.", "The resistivity times λ is 20.9 × 10⁻¹⁶ Ω m² along b, 28.7 along a and 43.6 along c, with a harmonic mean of 28.4."]}, "run_times": {"this_property": ["r²SCAN single point with band energies, 7 runs (14 atoms, 160 k-points): from 10 s (bands at 54 k-points) to 30 s (bands at 1,031 k-points) on 16 vCPUs (AMD EPYC), summing to 2.1 min.", "BoltzTraP2, band interpolation and Boltzmann transport, 4 runs (14 atoms, 5 bands): from 2 s (54 irreducible k-points) to 6 s (1,031 irreducible k-points) on 4 vCPUs (Intel Xeon), summing to 15 s.", "Together these used 34 vCPU-minutes."]}}